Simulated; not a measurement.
{"series": "Exchange of NEtMe in B(NEtMe)3 with a co-reactant, in the gas", "what_changes": "the co-reactant", "about": "These values are gathered from the members' own records, and the series may have further members that aren't given here. A pair of members is compared in the methods that have both. The methods disagree on it if two put it in opposite orders, each by more than any stated margin, and it's otherwise too close to tell if one is within that margin. Signs are counted likewise. A percentage is null where the mean size is within the margin. Agreement between methods doesn't show that they're right.", "quantities": [{"quantity": "the reaction's enthalpy at 298 K, in kJ/mol", "methods_and_checks": ["Single points, in Gaussian bases, on PBE0-D3(BJ) structures, with shared vibrational and spin–orbit terms. CCSD(T) is in a triple-zeta basis, with MP2's correction to quadruple zeta. A member may never have been made. The check that follows covers only the members that are marked as within it. On 30 measured exchange enthalpies (nearly all the mean, per ligand, of replacing all of a centre's halides, methyls or hydrides with HF or water), ωB97M-V is off by a mean of 5 kJ/mol (11%), and passes the marks that were set beforehand."], "members": [{"member": "HF, which leaves F on the centre and gives H–NEtMe", "ωB97M-V": -64.1, "PBE0-D3(BJ)": -61.4, "r²SCAN-D4": -69.2, "ωB97M(2)": -62.3, "CCSD(T)": -60.5}, {"member": "NH3, which leaves NH2 on the centre and gives H–NEtMe", "ωB97M-V": 0.2, "PBE0-D3(BJ)": -1.6, "r²SCAN-D4": -0.9, "ωB97M(2)": 1.1, "CCSD(T)": 2.3}, {"member": "H2O, which leaves OH on the centre and gives H–NEtMe", "ωB97M-V": -29.0, "PBE0-D3(BJ)": -28.0, "r²SCAN-D4": -32.4, "ωB97M(2)": -28.4, "CCSD(T)": -27.4}, {"member": "H2S, which leaves SH on the centre and gives H–NEtMe", "ωB97M-V": 22.4, "PBE0-D3(BJ)": 14.3, "r²SCAN-D4": 17.1, "ωB97M(2)": 19.6, "CCSD(T)": 20.1}], "agreement": {"margin": 4.0, "all methods": {"on_each_member's_sign": {"agree": 3, "disagree": 0, "too_close_to_tell": 1}, "on_each_pair's_order": {"agree": 6, "disagree": 0}}, "PBE0-D3(BJ) against ωB97M-V": {"on_each_member's_sign": {"agree": 3, "disagree": 0, "too_close_to_tell": 1}, "on_each_pair's_order": {"agree": 6, "disagree": 0}, "mean_difference": -1.55, "mean_absolute_difference_as_percent_of_the_mean_size": 11.8, "mean_absolute_difference_in_changes_between_members_as_percent_of_their_mean_size": 12.2}, "r²SCAN-D4 against ωB97M-V": {"on_each_member's_sign": {"agree": 3, "disagree": 0, "too_close_to_tell": 1}, "on_each_pair's_order": {"agree": 6, "disagree": 0}, "mean_difference": -3.73, "mean_absolute_difference_as_percent_of_the_mean_size": 12.9, "mean_absolute_difference_in_changes_between_members_as_percent_of_their_mean_size": 5.0}, "ωB97M(2) against ωB97M-V": {"on_each_member's_sign": {"agree": 3, "disagree": 0, "too_close_to_tell": 1}, "on_each_pair's_order": {"agree": 6, "disagree": 0}, "mean_difference": 0.125, "mean_absolute_difference_as_percent_of_the_mean_size": 5.3, "mean_absolute_difference_in_changes_between_members_as_percent_of_their_mean_size": 4.9}, "CCSD(T) against ωB97M-V": {"on_each_member's_sign": {"agree": 3, "disagree": 0, "too_close_to_tell": 1}, "on_each_pair's_order": {"agree": 6, "disagree": 0}, "mean_difference": 1.25, "mean_absolute_difference_as_percent_of_the_mean_size": 8.3, "mean_absolute_difference_in_changes_between_members_as_percent_of_their_mean_size": 6.3}}}, {"quantity": "the saddle point's enthalpy over the separate reactants at 298 K, in kJ/mol", "methods_and_checks": ["Single points, in Gaussian bases, on PBE0-D3(BJ) structures, with shared vibrational and spin–orbit terms. CCSD(T) is in a triple-zeta basis, with MP2's correction to quadruple zeta. A member may never have been made. The check that follows covers only the members that are marked as within it. A check on 9 measured activation energies (of β-hydride elimination from alkyls of B, Al and Ga, and of the decay of SiH4, Si2H6 and GeH4) missed its marks, as only 5 gave a saddle in PBE0. With ωB97M-V added for such saddles, 9 of the same cases give one, and ωB97M-V is off by a mean of 10 kJ/mol (6.3%), and most on Si2H6, whose saddle lies under its products. Its changes between like molecules are 83% off, and too few are clear for a verdict. Any complex of the two reactants isn't calculated here. Where a Lewis acid meets a base such as NH3 or H2O, the barrier from their complex can be higher by 100 kJ/mol or more."], "members": [{"member": "HF, which leaves F on the centre and gives H–NEtMe", "ωB97M-V": 40.1, "PBE0-D3(BJ)": 44.9, "r²SCAN-D4": 33.6, "ωB97M(2)": 43.3, "CCSD(T)": 48.9}, {"member": "NH3, which leaves NH2 on the centre and gives H–NEtMe", "ωB97M-V": 117.9, "PBE0-D3(BJ)": 109.6, "r²SCAN-D4": 109.9, "ωB97M(2)": 121.0, "CCSD(T)": 119.5}, {"member": "H2O, which leaves OH on the centre and gives H–NEtMe", "ωB97M-V": 98.9, "PBE0-D3(BJ)": 96.6, "r²SCAN-D4": 89.9, "ωB97M(2)": 102.8, "CCSD(T)": 103.0}, {"member": "H2S, which leaves SH on the centre and gives H–NEtMe", "ωB97M-V": 71.1, "PBE0-D3(BJ)": 66.8, "r²SCAN-D4": 68.0, "ωB97M(2)": 73.0, "CCSD(T)": 72.6}], "agreement": {"margin": 4.0, "all methods": {"on_each_member's_sign": {"agree": 4, "disagree": 0}, "on_each_pair's_order": {"agree": 6, "disagree": 0}}, "PBE0-D3(BJ) against ωB97M-V": {"on_each_member's_sign": {"agree": 4, "disagree": 0}, "on_each_pair's_order": {"agree": 6, "disagree": 0}, "mean_difference": -2.53, "mean_absolute_difference_as_percent_of_the_mean_size": 6.0, "mean_absolute_difference_in_changes_between_members_as_percent_of_their_mean_size": 15.8}, "r²SCAN-D4 against ωB97M-V": {"on_each_member's_sign": {"agree": 4, "disagree": 0}, "on_each_pair's_order": {"agree": 6, "disagree": 0}, "mean_difference": -6.65, "mean_absolute_difference_as_percent_of_the_mean_size": 8.1, "mean_absolute_difference_in_changes_between_members_as_percent_of_their_mean_size": 7.4}, "ωB97M(2) against ωB97M-V": {"on_each_member's_sign": {"agree": 4, "disagree": 0}, "on_each_pair's_order": {"agree": 6, "disagree": 0}, "mean_difference": 3.02, "mean_absolute_difference_as_percent_of_the_mean_size": 3.7, "mean_absolute_difference_in_changes_between_members_as_percent_of_their_mean_size": 2.3}, "CCSD(T) against ωB97M-V": {"on_each_member's_sign": {"agree": 4, "disagree": 0}, "on_each_pair's_order": {"agree": 6, "disagree": 0}, "mean_difference": 4.0, "mean_absolute_difference_as_percent_of_the_mean_size": 4.9, "mean_absolute_difference_in_changes_between_members_as_percent_of_their_mean_size": 9.3}}}]}